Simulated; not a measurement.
{"formula": "Cs4CaSn3Br12", "space_group": "Im-3m", "property": "spin–orbit splittings at the band edges", "method": {"name": "r²SCAN with spin–orbit coupling", "program": "dft", "known_error": "In our tests on 11 semiconductors with no atom heavier than tellurium, r²SCAN's split-off energies were typically 5% under the measured ones (in Carrier and Wei, arXiv:cond-mat/0403409), while its gaps are usually too narrow, and its spin splittings have had only one test against measurement (Sakano et al., arXiv:1205.3005)."}, "notes": ["The bands, and so the gap, were made self-consistent with spin–orbit coupling, with no atom moved.", "The crystal has an inversion, which with time reversal keeps every level twofold, so no band's spins are split.", "The remaining notes are on the crystal's structure and ground state.", "The gap of a halide in r²SCAN+rVV10 is typically 25 to 35% too narrow, by our tests.", "With spin–orbit coupling a gap in r²SCAN+rVV10 is usually too narrow, so it needn't be nearer the real one than the gap without."], "values": {"r²SCAN_gap_without_the_coupling_eV": 1.62, "r²SCAN_gap_with_the_coupling_eV": 1.33, "valence_top_at": "H", "conduction_bottom_at": "H", "valence_spin_splitting_meV": 0, "valence_spin_splitting_coefficient_α_eV_Å": 0, "conduction_split_off_energy_eV": 0.39, "conduction_spin_splitting_meV": 0, "conduction_spin_splitting_coefficient_α_eV_Å": 0}, "structure": {"cell": {"a": 11.516}, "sites": [["Cs", "8c", 0.25, 0.25, 0.25], ["Ca", "2a", 0, 0, 0], ["Sn", "6b", 0, 0.5, 0.5], ["Br", "12d", 0.25, 0, 0.5], ["Br", "12e", 0.2467, 0, 0]], "relaxed_in": "r²SCAN+rVV10", "starting_structure": "a calculated one from the Alexandria database"}, "ground_state": {"method": "r²SCAN+rVV10", "program": "dft", "energy_above_hull_meV_per_atom": 15, "magnetic_order": "none"}, "notes_on_the_results": {"notes": ["Without the coupling, the conduction edge at H is a threefold level. With it, the edge there is twofold, counting spins, and a fourfold level lies 393 meV higher, which is the split-off energy.", "Without the coupling, the valence edge isn't a threefold level that lies clear of the other bands, so it gets no split-off energy."]}, "run_times": {"this_property": ["r²SCAN single point, 2 runs (20 atoms): 15 s (3×3×3 k-mesh) and 24 s (4×4×4 k-mesh) on 4 vCPUs (Intel Xeon).", "r²SCAN single point with band energies (20 atoms, 3×3×3 k-mesh, bands at 22 k-points): 9 s on 16 vCPUs (Intel Xeon).", "r²SCAN single point with band energies (20 atoms, 3×3×3 k-mesh, bands at 11 k-points): 26 s on 4 vCPUs (Intel Xeon).", "r²SCAN+SOC single point with band energies (20 atoms, 3×3×3 k-mesh, with a search for the band edges over many further k-points): 23 s on 16 vCPUs (Intel Xeon).", "Together these used 13 vCPU-minutes."]}}